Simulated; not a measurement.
{"formula": "InB5O8(OH)2", "space_group": "C2", "property": "surface energy and band edges", "of": {"face": "(0 1 1)", "terminations": ["BO2, with 2 O at 0.62 Å beneath it as cut", "O, with O at 0.16 Å and B at 0.25 Å beneath it as cut"]}, "method": {"name": "r²SCAN on a slab", "program": "dft"}, "notes": ["The cut breaks 8.0 B–O (1.44 to 1.50 Å), 4.0 In–O (2.21 to 2.22 Å) and 2.0 H–O (1.34 Å) bonds per nm², for the two new faces together.", "The slab's two sides differ, so its energy and stress are their means, and any pair of numbers is in the order of the terminations.", "The slab is bare and stoichiometric. A learned potential (PET-OMat) chose its cut.", "The remaining notes are on the crystal's structure and ground state.", "The gap in r²SCAN is typically 20 to 30% too narrow, by our tests."], "caution": "Some of these results are doubtful; see the notes after them.", "values": {"mean_surface_energy_J_per_m2": null, "ionisation_energy_eV": null, "electron_affinity_eV": null}, "structure": {"cell": {"a": 4.377, "b": 7.856, "c": 8.594, "beta": 104}, "sites": [["In", "2a", 0, 0.0009, 0], ["H", "4c", 0.2197, 0.4819, 0.4248], ["B", "2b", 0, 0.7451, 0.5], ["B", "4c", 0.0966, 0.6725, 0.2246], ["B", "4c", 0.1129, 0.343, 0.22], ["O", "4c", 0.1403, 0.646, 0.3953], ["O", "4c", 0.1831, 0.5116, 0.1558], ["O", "4c", 0.2289, 0.3207, 0.819], ["O", "4c", 0.2395, 0.7075, 0.8501], ["O", "4c", 0.2466, 0.8525, 0.6037]], "relaxed_in": "r²SCAN", "starting_structure": "a calculated one from the Materials Cloud three-dimensional crystals database, as copied in the data set Massive Atomic Diversity", "slab": {"atoms": 108, "thickness_A": 17.2, "surface_cell": {"a": 4.38, "b": 11.64, "gamma": 79.7}}}, "ground_state": {"method": "r²SCAN", "program": "dft", "energy_above_hull_meV_per_atom": 0, "magnetic_order": "none"}, "notes_on_the_results": {"notes": ["As cut, the slab has an electric field inside, from a polar cut or from charge that passes between its sides, and it wasn't relaxed. Another termination of this face needn't have one. Such a field tilts a slab's levels, and makes its energy depend on its thickness. So its figures are unreliable, and none is given as a value."], "on_the_method": {"known_error": "None applies, since it gives no value."}}, "run_times": {"this_property": ["The learned potential PET-OMat, first guess at the structure, which DFT may not use (18 atoms): 14 s on 4 vCPUs (AMD EPYC).", "The learned potential PET-OMat, screening and relaxations of candidate slabs, 7 runs: from 3.3 min (at most 128 atoms, 1 face) to 19 min (at most 128 atoms, 12 faces) on 16 vCPUs (AMD EPYC), summing to 55 min.", "r²SCAN single point, 24 runs: from 11 s (36 atoms, 63 k-points) to 5.0 min (144 atoms, 52 k-points, cell with vacuum) on 16 vCPUs, summing to 37 min.", "r²SCAN single point, 6 runs (18 atoms): from 10 s to 17 s (both of those: 105 k-points) on 4 vCPUs (AMD EPYC), summing to 85 s.", "r²SCAN single point with band energies, 2 runs (18 atoms, bands at 1 k-point): 7 s (45 k-points) and 8 s (54 k-points) on 4 vCPUs (AMD EPYC).", "HSE06 single point with band energies (18 atoms, 45 k-points, bands at 4 k-points): 17 s on 16 vCPUs (AMD EPYC).", "Together these used 25 vCPU-hours.", "These runs were for 9 cuts of its faces together."]}}